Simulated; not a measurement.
{"formula": "Co3Fe4(PO4)6", "space_group": "P-1", "property": "a calculation that gave no result", "of": {"calculation": "magnetocrystalline anisotropy", "settings": {"functional": "r2SCAN", "self-consistent": false}}, "method": {"name": "magnetocrystalline anisotropy, for the crystal as relaxed in r²SCAN+U (U = 2.3 eV on Co and 2.5 eV on Fe)", "program": "dft"}, "notes": ["The remaining notes are on the crystal's structure and ground state.", "In our tests on oxides, the gap in r²SCAN with a U missed measured ones by 0.5 eV on average, and was about as often too wide as too narrow.", "r²SCAN+U can choose the wrong magnetic order, or give one to a crystal that really has none."], "structure": {"cell": {"a": 6.354, "b": 7.927, "c": 9.314, "alpha": 104.48, "beta": 108.65, "gamma": 101.6}, "sites": [["Co", "1a", 0, 0, 0], ["Co", "2i", 0.2931, 0.8099, 0.2895], ["Fe", "2i", 0.0469, 0.7243, 0.5281], ["Fe", "2i", 0.3827, 0.4515, 0.1144], ["P", "2i", 0.0899, 0.5919, 0.8317], ["P", "2i", 0.2264, 0.1483, 0.7709], ["P", "2i", 0.3927, 0.2253, 0.3681], ["O", "2i", 0.0157, 0.1892, 0.6614], ["O", "2i", 0.0616, 0.5479, 0.6526], ["O", "2i", 0.1095, 0.7847, 0.9152], ["O", "2i", 0.1246, 0.5391, 0.1629], ["O", "2i", 0.2108, 0.9498, 0.7078], ["O", "2i", 0.2267, 0.1979, 0.9438], ["O", "2i", 0.2483, 0.2737, 0.4648], ["O", "2i", 0.2657, 0.0355, 0.2349], ["O", "2i", 0.309, 0.538, 0.9148], ["O", "2i", 0.373, 0.7746, 0.51], ["O", "2i", 0.4475, 0.3657, 0.2888], ["O", "2i", 0.4555, 0.2671, 0.7751]], "relaxed_in": "r²SCAN+U (U = 2.3 eV on Co and 2.5 eV on Fe)", "starting_structure": "a measured one from the Crystallography Open Database"}, "ground_state": {"method": "r²SCAN+U", "program": "dft", "energy_above_hull_meV_per_atom": 0, "magnetic_order": "antiferromagnetic"}, "notes_on_the_results": {"notes": ["The anisotropy is not settled, since the spins' response to spin–orbit coupling comes out unstable. An unstable response may be the method's fault, or the calculated collinear order may be no minimum."]}, "run_times": {"this_calculation": ["r²SCAN single point with force-theorem magnetic anisotropy, stopped by an error, 2 runs (74 atoms, 18 k-points, spin-polarised): 5.3 to 7.5 min each on 16 vCPUs (AMD EPYC).", "r²SCAN single point with force-theorem magnetic anisotropy, stopped by an error (74 atoms, 18 k-points, spin-polarised): 5.6 min on 32 vCPUs (AMD EPYC).", "Together these used 6.4 vCPU-hours."]}}